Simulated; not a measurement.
{"formula": "Sr2InSbSe5", "space_group": "Cmc2_1", "property": "electric field gradients and quadrupole couplings", "method": {"name": "r²SCAN+rVV10", "program": "dft", "known_error": "In our tests on 74 crystals, 83 quadrupole couplings of various elements lay typically 10% from the measured ones, and within 25% four times in five, though small ones can be far off."}, "notes": ["The gradients are for atoms at rest. Vzz is the tensor's principal value of largest size. A coupling is the size of eQVzz/h, for the isotope's tabulated quadrupole moment Q (Stone, IAEA, INDC(NDS)-0833, 2021). A site's number counts its element's sites in the structure's order.", "Spin–orbit coupling is left out, which can move the gradients at and beside In and Sb. In our tests it moved some heavy elements' by next to nothing, and Bi's in Bi₂Se₃ by over half.", "The remaining notes are on the crystal's structure and ground state.", "Without spin–orbit coupling, a narrow gap in r²SCAN+rVV10 of a compound of Sb, Te, Hg or Tl can be too wide as well as too narrow."], "caution": "Some of these results are doubtful; see the notes after them.", "values": {"sites": {"Sr1": {"Vzz_1e21_V_per_m2": -3.51, "asymmetry": 0.26, "isotope": "87Sr", "quadrupole_coupling_size_MHz": 25.9, "highest_NQR_line_MHz": 4.3}, "Sr2": {"Vzz_1e21_V_per_m2": -2.07, "asymmetry": 0.93, "isotope": "87Sr", "quadrupole_coupling_size_MHz": 15.3, "highest_NQR_line_MHz": 2.36}, "In": {"Vzz_1e21_V_per_m2": 7.15, "asymmetry": 0.77, "isotope": "115In", "quadrupole_coupling_size_MHz": 133, "highest_NQR_line_MHz": 21.2}, "Sb": {"Vzz_1e21_V_per_m2": -11.4, "asymmetry": 0.02, "Vzz_axis": "along b (towards a neighbouring Se)", "isotope": "121Sb", "quadrupole_coupling_size_MHz": 149, "highest_NQR_line_MHz": 44.8}, "Se1": {"Vzz_1e21_V_per_m2": -19.1, "asymmetry": 0.76}, "Se2": {"Vzz_1e21_V_per_m2": -21.3, "asymmetry": 0.36}, "Se3": {"Vzz_1e21_V_per_m2": 8.03, "asymmetry": 0.15}, "Se4": {"Vzz_1e21_V_per_m2": 25.5, "asymmetry": 0.22}, "Se5": {"Vzz_1e21_V_per_m2": 21.2, "asymmetry": 0.05}}}, "structure": {"cell": {"a": 4.192, "b": 18.493, "c": 12.849}, "sites": [["Sr", "4a", 0, 0.1113, 0], ["Sr", "4a", 0, 0.1285, 0.3738], ["In", "4a", 0, 0.4405, 0.2381], ["Sb", "4a", 0, 0.2181, 0.6616], ["Se", "4a", 0, 0.0445, 0.621], ["Se", "4a", 0, 0.2807, 0.0143], ["Se", "4a", 0, 0.3099, 0.3237], ["Se", "4a", 0, 0.3593, 0.6838], ["Se", "4a", 0, 0.4949, 0.9125]], "relaxed_in": "r²SCAN+rVV10", "starting_structure": "a calculated one from the Alexandria database"}, "ground_state": {"method": "r²SCAN+rVV10", "program": "dft", "energy_above_hull_meV_per_atom": 7, "magnetic_order": "none"}, "notes_on_the_results": {"notes": ["Among the atoms of Sb, Vzz lies along 2 different directions.", "By Löwdin's projections, Sb's p orbital along the axis of Vzz holds 0.82 electrons, and the two across it 0.78 each on average. These counts move charge from anions to cations, so they compare only between sites with like neighbours, and to about 0.03 electron. In our tests an imbalance of under 0.2 electron followed the gradient poorly.", "Where the asymmetry is near 1, Vzz's sign and axis say little."]}, "run_times": {"this_property": ["r²SCAN+rVV10 single point with electric field gradients (18 atoms, 80 k-points): 25 s on 16 vCPUs (AMD EPYC).", "r²SCAN+rVV10 single point (18 atoms, 80 k-points): 34 s on 16 vCPUs (AMD EPYC).", "Together these used 16 vCPU-minutes."]}}